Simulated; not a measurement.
{"film": "amorphous In–Zn oxide (In:Zn = 1:5)", "defect": "an oxygen vacancy", "method": "Plane-wave PAW DFT in VASP 6.6.1, with the potentials In_d, Ga_d_GW, Zn, O and H, at 450 eV, in a periodic amorphous cell of about 72 metal atoms, made self-consistent at the one k-point (¼, ¼, ¼). Each run begins with a rough one in PBEsol, which in a charged cell gives a BRMIX warning, as it starts from neutral atoms. Every run is a single point at a structure that r²SCAN relaxed in our DFT code, in a cell that a learned potential had quenched. A defect's structure is a minimum from a search about one site. It needn't be the lowest there, nor its charge the stable one. The cell has one defect for about 100 O, and a uniform background cancels any charge. Its O are matched to the perfect film's by the least movement, which also names any vacant site, and a distance from the defect is from the nearest of that site and its H. r²SCAN and LAK are meta-GGAs, and HSE06 is a screened hybrid. A shift is a core electron's binding energy, as XPS sees it, less its element's mean in the perfect cell. An initial-state shift has no hole, and is that of the depth of r²SCAN's 1s level, for the metals too. A shift with the hole comes from the cost in total energy of taking an electron from one atom's O 1s, In 3d, Ga 2p or Zn 2p shell and out of the cell, while the valence electrons relax, without spin, and the atoms and the other core electrons are held. That cost less the 1s level's depth is set against its mean over eight O, or two atoms of that metal, drawn at random from the perfect cell, and the difference is added to the initial-state shift. A defect's cell is aligned with the perfect one on the levels of the half of the atoms that lie furthest from the defect. The atoms described are any hydroxyl's O, the nearest metal to any H on metal and, where electrons are trapped, the nearby metal or pair of metals whose spheres gain most s electrons in r²SCAN. Beside an H, those must also match the metals that hold the electrons in our DFT code. If that leaves no O or no metal, the most changed one is added, which is that within 4 Å whose 1s level the defect moves most, up or down. In, Ga and Zn count as bonded to O within 2.65, 2.35 and 2.5 Å, and to H within 2.45, 2.2 and 2.25, and H to O within 1.3.", "film's_making": "The film is modelled by 6 cubic, periodic and stoichiometric cells of 150 atoms, with no surface and no hydrogen of their own. A learned potential cooled each from a melt, at 30 K/ps from 1,900 to 700 K, at no pressure. Most compositions were cooled more slowly, but those like this one then tend to crystallise. 2 more of this film's cells were dropped for beginning to crystallise. r²SCAN relaxed the cells to zero pressure, though a cube keeps a shear stress of about 1 GPa, and aged them: it put a vacancy (neutral, and +2) or a proton at each O, or a hydride beside each metal atom, relaxed, undid that and relaxed again, and kept any form that was over 0.04 eV lower with no O–O or metal–metal bond. A wider search can still find lower ones. A sputtered or ALD film isn't made so, and its structure may differ.", "known_errors": "An initial-state shift can have the wrong sign beside a defect: in our first 450 or so defects, r²SCAN's hole added 0.4 to 1.0 eV at a hydroxyl, and took 0.3 to 1.0 eV from a metal with trapped electrons, 0.2 ± 0.1 from a hydride's metal and 0.1 ± 0.2 from an O beside a vacancy. Beside a charged defect that was alone, with no free carriers, the shifts would be roughly 0.2 eV higher for each positive charge and lower for each negative one, which can be 100% of them, and that isn't added. The few drawn atoms leave the zero of the shifts with a hole unsure by about 0.04 eV, or 8% of a shift of 0.5 eV. In five defects' cells, a cutoff of 600 eV or four k-points moved r²SCAN's shifts by at most 0.01 eV, or 2% of their mean size. Between gases, such shifts were within about 5% of those of PySCF with all electrons, though each metal had only two or three gases. No larger cell was tried, and no second code has repeated a film.", "lab_check": "Against hydroxyls' measured O 1s shifts in eight crystalline hydroxides and oxyhydroxides, r²SCAN's were 14% (0.16 eV) off on average, mostly too small, which passes our bar of 25%. LAK's and HSE06's were 12% off. In amorphous InGaZnO₄, ZnGa₂O₄ and ZnAl₂O₄, seven separations of O 1s from a metal's line, less the same in that metal's own oxide, were 92% (0.23 eV) off in r²SCAN, which misses that bar, though the sources themselves scatter by 0.1 to 0.3 eV. The shifts of metal–metal bonds in GaSe and InSe had the right sign and were 33% too small, but are too few for a test. No shift at a vacancy or a hydride was checked.", "series": "XPS shifts: oxygen vacancies in amorphous In–Zn oxide (In:Zn = 1:5)", "cell": {"name": "cell 4, site 79", "atoms_with_no_defect": "In12 Zn60 O78", "side_Å": 12.29, "film's_density_g/cm³": 5.92}, "charge": "+2", "metals_about_the_vacant_site_in_the_perfect_film": "InZn3", "atoms_within_4_Å_of_the_defect_or_described_below,_by_their_numbers_in_this_cell,_xyz_in_Å": "the vacant site: 0.00 0.00 0.00; Zn 60: 1.96 -1.14 -0.70; Zn 61: -1.97 -0.98 -1.25; O 108: 1.75 -1.24 1.37; O 90: 1.61 0.08 -2.15; Zn 16: -1.30 -1.60 1.82; O 115: -2.22 0.84 -1.57; O 109: -2.73 -1.24 0.46; Zn 36: -2.15 2.17 -0.05; In 4: 1.14 2.61 1.26; O 104: -0.94 2.66 1.47; O 117: -1.60 0.03 2.82; O 84: -0.64 -3.14 0.96; O 105: -1.01 -2.17 -2.36; Zn 48: 0.26 -0.90 -3.28; O 129: 1.31 3.00 -0.95; O 86: 1.56 -3.07 -0.88; Zn 25: -0.45 -3.44 -0.94; Zn 43: 1.69 -0.44 3.14; O 72: 1.14 1.52 3.06; Zn 42: 1.35 -3.21 1.14; Zn 27: -1.25 1.85 -2.92; Zn 30: -3.33 0.19 1.70", "about_this_form": ["The film doesn't go back once this defect is undone, so its changes include a lasting rearrangement."], "atoms": [{"line": "O 1s of atom 109", "is": "the most changed O within 4 Å", "neighbours_(and_how_many_O_each_metal_has)": "Zn at 1.89 Å (3 O), Zn at 1.94 Å (4 O), Zn at 1.98 Å (4 O), Zn at 2.00 Å (4 O)", "from_the_defect_Å": 3.04, "in_the_perfect_film": "Zn at 1.91 Å (4 O), Zn at 1.94 Å (4 O), Zn at 1.95 Å (4 O), Zn at 2.11 Å (4 O)", "moved_from_there_Å": 0.16, "initial-state_shift_in_r²SCAN_eV": 0.34, "of_which_the_change_from_the_perfect_film_eV": 0.54, "shift_with_the_hole_eV": {"r²SCAN": 0.48, "LAK": 0.48, "HSE06": 0.5}}, {"line": "Zn 2p of atom 61", "is": "the most changed metal within 4 Å", "neighbours": "O at 1.87, 1.89 and 1.89 Å; nearest metal Zn at 2.86 Å", "from_the_defect_Å": 2.53, "in_the_perfect_film": "O at 1.92, 1.95, 1.97 and 2.07 Å; nearest metal Zn at 2.73 Å", "moved_from_there_Å": 0.55, "initial-state_shift_in_r²SCAN_eV": 1.05, "of_which_the_change_from_the_perfect_film_eV": 0.92, "shift_with_the_hole_eV": {"r²SCAN": 0.87, "LAK": 0.87, "HSE06": 0.97}}], "other_atoms_within_4_Å": {"columns": "the atom (and its neighbours), its distance from the defect in Å, its initial-state shift in r²SCAN, and the change in that from the perfect film, in eV", "rows": ["Zn 60 (4 O, was 5 O) 2.37 0.34 0.38", "O 108 (Zn4) 2.55 0.23 0.42", "O 90 (InZn3) 2.69 0.27 0.22", "Zn 16 (4 O) 2.75 0.53 0.44", "O 115 (Zn4) 2.84 0.32 -0.04", "Zn 36 (4 O) 3.06 0.13 -0.12", "In 4 (5 O) 3.11 0.26 0.20", "O 104 (In2Zn2) 3.18 0.48 0.26", "O 117 (In2Zn2) 3.24 0.28 -0.01", "O 84 (Zn4) 3.35 0.12 0.29", "O 105 (Zn4) 3.36 0.94 0.40", "Zn 48 (4 O) 3.41 0.10 -0.03", "O 129 (In3Zn) 3.41 0.08 0.19", "O 86 (Zn4) 3.55 0.07 0.21", "Zn 25 (4 O) 3.59 0.42 0.23", "Zn 43 (4 O) 3.59 0.28 0.17", "O 72 (In2Zn2) 3.60 0.33 0.21", "Zn 42 (5 O) 3.67 -0.18 0.19", "Zn 27 (5 O, was 4 O) 3.68 -0.12 0.00", "Zn 30 (4 O) 3.74 0.29 0.14"]}, "initial-state_shifts_in_r²SCAN_of_the_cell's_77_O": {"mean_change_from_the_perfect_film_of_the_11_within_4_Å_eV": 0.24, "greatest_eV": {"here": 0.94, "at_the_same_sites_in_the_perfect_film": 0.67}, "number_over_+0.8_eV": {"here": 1, "at_the_same_sites_in_the_perfect_film": 0}}, "rough_addition_to_the_shifts_beside_the_defect_if_it_were_alone,_with_no_background_or_free_carriers,_as_a_point_charge_in_the_film's_calculated_static_permittivity_eV": 0.45, "mean_seconds_for_one_hole_on_16_vCPUs,_with_the_last_two_starting_from_r²SCAN's_orbitals": {"the start in PBEsol": 188, "r²SCAN": 253, "LAK": 297, "HSE06": 1922}, "run_times": ["r²SCAN ground state, with core levels and field gradients, in VASP, 2 runs (149 to 150 atoms): 481 to 573 s each on 16 vCPUs (AMD EPYC).", "single points with a core hole in r²SCAN, then LAK, then HSE06, in VASP, 2 runs (149 atoms): 2,602 to 2,723 s each on 16 vCPUs (AMD EPYC).", "LAK ground state, with core levels and field gradients, in VASP (149 atoms): 509 s on 16 vCPUs (AMD EPYC).", "HSE06 ground state, with core levels and field gradients, in VASP (149 atoms): 2,579 s on 16 vCPUs (AMD EPYC)."]}